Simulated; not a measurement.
{"formula": "ErVO4", "space_group": "I4_1/amd", "property": "the elastic constants, and the bulk, shear and Young's moduli, in a hybrid", "method": {"name": "small strains in a hybrid, starting from the crystal as relaxed in r²SCAN0", "program": "dft", "run_in": "r²SCAN0", "as_run": ["The DFT code strained the relaxed crystal in r²SCAN0. Its stresses are corrected for a coarse k-mesh by runs of r²SCAN."], "in_general": "The crystal is strained slightly along each independent direction, in the hybrid that relaxed it and its own magnetic order. Each cell's atoms are relaxed on a coarse k-mesh, and r²SCAN's change of stress on a fine one corrects for that, except in a magnetic or correlated insulator, or where a strain nearly closes r²SCAN's gap. The moduli are Hill's means at 0 K. The DFT code relaxes the crystal and each strained cell's atoms, and gives the stresses. Our own scripts combine them and fit the constants.", "caveats": ["Our PAW files hold the 4f electrons of Er in the core, as those of a trivalent ion, so its 4f moments and levels are left out unless a method treats that shell by name."]}, "notes": ["The DFT code strained the relaxed crystal in r²SCAN0. Its stresses are corrected for a coarse k-mesh by runs of r²SCAN."], "caution": "Some of these results are doubtful; see the notes after them.", "structure": {"origin_choice": 2, "cell": {"a": 7.021, "c": 6.202}, "sites": [["Er", "4a", 0, 0.75, 0.125], ["V", "4b", 0, 0.25, 0.375], ["O", "16h", 0, 0.0656, 0.2006]], "relaxed_in": "r²SCAN0", "starting_structure": "a measured one from the Crystallography Open Database"}, "values": {"bulk_modulus_in_GPa": 157, "shear_modulus_in_GPa": 61, "Young's_modulus_in_GPa": 162}, "notes_on_the_results": {"notes": ["Elastic constants in GPa (atoms relaxed under strains of about 1%, x along a and y in the plane of a and b): C₁₁ = 287, C₁₂ = 55.9, C₁₃ = 97.8, C₃₃ = 358, C₄₄ = 55.5, C₆₆ = 21.7.", "A polycrystal, by Hill's mean: bulk modulus 157 GPa, shear modulus 61.0 GPa, Young's modulus 162 GPa, Poisson's ratio 0.33. The crystal is so anisotropic that the mean is only a rough guide, since Reuss's and Voigt's bounds put the shear modulus between 50.0 and 71.9 GPa.", "Held at r²SCAN0's lattice and not its own, and with its atoms relaxed, r²SCAN gives a bulk modulus of 163 GPa and a shear modulus of 58.4 GPa."]}, "run_times": {"this_calculation": ["r²SCAN relaxation in a fixed cell for the elastic constants, 3 runs (12 atoms, 5×5×5 k-mesh, 4 steps): 9 to 11 s each on 4 vCPUs (AMD EPYC), summing to 31 s.", "r²SCAN relaxation in a fixed cell for the elastic constants, 2 runs (12 atoms, 5×5×5 k-mesh, 5 steps): 7 to 8 s each on 16 vCPUs (AMD EPYC).", "r²SCAN0 relaxation in a fixed cell for the elastic constants, 4 runs (12 atoms, 3×3×3 k-mesh): from 42 s (3 steps) to 93 s (4 steps) on 16 vCPUs, summing to 5.1 min.", "r²SCAN single point for the elastic constants, 8 runs (12 atoms): from 3 s (3×3×3 k-mesh) to 8 s (5×5×5 k-mesh) on 4 vCPUs, summing to 33 s.", "Together these used 90 vCPU-minutes."]}}